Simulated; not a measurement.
{"formula": "YSc", "space_group": "Pmma", "property": "plasma frequency and Fermi velocity", "method": {"name": "r²SCAN", "program": "The DFT code and BoltzTraP2 26.3.1", "known_error": "In our tests on 28 metals, its plasma frequencies missed the measured ones by 13% in the median and were mostly too high, most of all in the magnets Fe and FeSn, at 1.7 and 2.6 times the measured."}, "notes": ["BoltzTraP2 interpolated the bands from 720 irreducible k-points. The sums over the Fermi surface are at 300 K, without spin–orbit coupling. The plasma frequency is Drude's, unscreened. All electrons are taken to have one mean free path λ, which isn't calculated. Correlations that make electrons heavier are left out.", "These are the figures of the magnetic order that is given, and can change much with that order.", "The remaining notes are on the crystal's structure and ground state.", "r²SCAN can give a metal moments that are too large, or that the real one lacks, and can choose the wrong order."], "values": {"plasma_frequency_eV": 2.72, "rms_fermi_velocity_1e5_m_per_s": 3.12, "resistivity_times_mean_free_path_1e-16_ohm_m2": 21.8, "lowest_plasma_frequency_eV": 2.13, "highest_plasma_frequency_eV": 3.4, "resistivity_times_mean_free_path_along_best_axis_1e-16_ohm_m2": 14.9, "resistivity_times_mean_free_path_along_worst_axis_1e-16_ohm_m2": 32.1, "spin_polarisation_of_current_percent": 1}, "structure": {"cell": {"a": 5.593, "b": 3.48, "c": 6.005}, "sites": [["Y", "2e", 0.25, 0, 0.1746], ["Sc", "2f", 0.25, 0.5, 0.6598]], "relaxed_in": "r²SCAN", "starting_structure": "a calculated one from the Alexandria database"}, "ground_state": {"method": "r²SCAN", "program": "dft", "energy_above_hull_meV_per_atom": 30, "magnetic_order": "ferromagnetic"}, "notes_on_the_results": {"notes": ["The plasma frequency is 3.40 eV along a, 2.49 along b and 2.13 along c, with a root mean square of 2.72.", "The resistivity times λ is 14.9 × 10⁻¹⁶ Ω m² along a, 25.4 along b and 32.1 along c, with a harmonic mean of 21.8.", "The mean plasma frequency is 1.94 eV for the majority spin and 1.91 eV for the minority spin, which add in squares. In these sums the two spins have 0.40 and 0.45 states per eV and atom, with root-mean-square velocities of 3.22 and 3.03 × 10⁵ m/s. With one relaxation time, the current's spin polarisation is 1%, in favour of the majority spin.", "The remaining notes are on the crystal's structure and ground state.", "An estimate puts this formula's other structure higher. It rests on a stored DFT result in the DFT code's r²SCAN+rVV10, shifted by a fit to the scale of the DFT code's r²SCAN. Only the shift depends on a structure that a learned potential relaxed."]}, "run_times": {"this_property": ["r²SCAN single point with band energies, 5 runs (4 atoms, 1,792 k-points, spin-polarised): from 19 s (bands at 117 k-points) to 25 s (bands at 720 k-points) on 16 vCPUs (AMD EPYC), summing to 1.8 min.", "BoltzTraP2, band interpolation and Boltzmann transport, 3 runs (4 atoms): from 4 s (14 bands, 117 irreducible k-points) to 6 s (14 bands, 720 irreducible k-points) on 4 vCPUs (AMD EPYC), summing to 15 s.", "Together these used 30 vCPU-minutes."]}}